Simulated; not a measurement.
{"formula": "K2Ni3S4", "space_group": "Fddd", "property": "electronic permittivity and Born charges", "method": {"name": "HSE06 perturbation theory, with the ions held, on the structure from r²SCAN", "program": "dft", "known_error": "In our tests of HSE06 on 19 crystals without moments, the electronic permittivity was typically 2% from the measured one, and at worst 35% too low."}, "notes": ["The indices and the reflectance, at normal incidence, hold well below the gap and above the vibrations, and the polarisability is by Clausius and Mossotti's relation. A single permittivity is a mean over directions, and the single index and the reflectance follow from the mean electronic permittivity. The principal indices are listed lowest first, and the birefringence is their spread.", "Tensors have x along a and y in the plane of a and b, and a Born tensor is that of the atom at its site's listed position, with a row for each direction of the field. An element's sites are numbered in the structure's order.", "The structure's stability wasn't tested in HSE06."], "caution": "Some of these results are doubtful; see the notes after them.", "structure": {"origin_choice": 2, "cell": {"a": 5.717, "b": 10.016, "c": 26.219}, "sites": [["K", "16g", 0.125, 0.125, 0.5458], ["Ni", "8a", 0.125, 0.125, 0.125], ["Ni", "16g", 0.125, 0.125, 0.3744], ["S", "32h", 0.121, 0.2912, 0.0699]], "relaxed_in": "r²SCAN", "starting_structure": "a measured one from the Crystallography Open Database"}, "values": {"electronic_permittivity": 5.17, "refractive_index": 2.27, "principal_refractive_indices": [1.994, 2.402, 2.403], "birefringence": 0.41, "reflectance_below_the_gap": 0.151, "electronic_polarisability_Å3_per_formula_unit": 26.1, "electronic_permittivity_tensor": [[5.77, 0, 0], [0, 5.78, 0], [0, 0, 3.97]], "born_charges_e": [{"site": "K", "mean": 1.38, "tensor": [[1.45, -0.06, 0], [-0.06, 1.38, 0], [0, 0, 1.31]]}, {"site": "Ni1", "mean": 0.34, "tensor": [[-0.32, 0, 0], [0, 1.12, 0], [0, 0, 0.22]]}, {"site": "Ni2", "mean": 0.32, "tensor": [[0.72, -0.58, 0], [-0.56, 0.05, 0], [0, 0, 0.18]]}, {"site": "S", "mean": -0.94, "tensor": [[-1.01, 0.01, -0.1], [0.01, -1.0, 0.07], [-0.07, 0.02, -0.8]]}]}, "ground_state": {"method": "r²SCAN", "program": "dft", "energy_above_hull_meV_per_atom": 0, "magnetic_order": "none"}, "notes_on_the_results": {"notes": ["Where the gap without exact exchange is narrow or closed, as it is here, HSE06's electronic permittivity can be far off.", "The remaining notes are on the crystal's structure and ground state.", "At its size, the gap in r²SCAN is typically 20 to 40% too narrow, by our tests, and can be under half the real one."]}, "run_times": {"this_property": ["HSE06 single point (18 atoms, 36 k-points): 53 s on 16 vCPUs (Intel Xeon).", "HSE06 DFPT permittivity and Born charges with their ground state (18 atoms, 36 k-points, further k-points of its own for the field's response): 2.5 min on 32 vCPUs (Intel Xeon).", "Together these used 94 vCPU-minutes."]}}